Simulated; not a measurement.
{"formula": "C11H12Br2N2Pd", "space_group": "P-1", "property": "orbital make-up of the electronic states", "method": {"name": "r²SCAN+rVV10, with Löwdin's projections of the states", "program": "our DFT code", "known_error": "In our tests on 61 crystals, our DFT code and VASP agreed within 0.05 eV on a centre and 1 point on a share nine times in ten, but another choice of orbitals often changes a share by 10 to 60% of itself, and typically moves a centre by 0.1 eV, or by 0.3 for an early metal's d and 0.7 for a metal's p."}, "notes": ["Our DFT code projects the states on free atoms' orbitals, made orthogonal by Löwdin's method, and our own script averages over energy, so counts and shares are approximate.", "A shell's centre is the mean energy of the middle 80% of its filled states, over all its element's atoms, and its marks are the means around their 10% and 90% points. Its count includes its share of the bonds, so a formally empty shell has one too.", "Energies are from the valence-band top, and states are counted down to −12 eV. A shell may have gaps between its marks, so its centre is a mean and needn't be a level. Weight in a distant band can pull a mark far out, and the centre too.", "The shares of the highest filled and the lowest empty state are means over any states that are degenerate with them. Those within 0.3 eV can differ, since a flatter band nearby can outweigh that state.", "The rest of the states lies in shells that aren't named, such as most elements' outer s, or in no orbital, as between the atoms. Most metals' empty p shells aren't projected on, so their neighbours' counts and shares take in part of that weight.", "These states are calculated without spin–orbit coupling, which would split Br 4p."], "caution": "Some of these results are doubtful; see the notes after them.", "values": {"filled_shells": {"N 2p": {"electrons_per_atom": 3.3, "centre_eV": -5.37, "lower_mark_eV": -10.1, "upper_mark_eV": -1.9}, "H 1s": {"electrons_per_atom": 0.6, "centre_eV": -6.15, "lower_mark_eV": -9.3, "upper_mark_eV": -3.8}, "Pd 4d": {"electrons_per_atom": 8.8, "centre_eV": -1.6, "lower_mark_eV": -4.3, "upper_mark_eV": -0.2}, "C 2p": {"electrons_per_atom": 2.7, "centre_eV": -5.44, "lower_mark_eV": -9.0, "upper_mark_eV": -1.8}, "Br 4p": {"electrons_per_atom": 5.5, "centre_eV": -1.57, "lower_mark_eV": -3.4, "upper_mark_eV": -0.3}}, "shares_within_0.3_eV_of_the_valence_band_top_percent": {"Pd 4d": 48, "Br 4p": 47, "C 2p": 2, "the rest": 2}, "shares_within_0.3_eV_of_the_conduction_band_bottom_percent": {"C 2p": 94, "Br 4p": 2, "Pd 4d": 1, "the rest": 3}, "shares_of_the_highest_filled_state_percent": {"Br 4p": 50, "Pd 4d": 47, "C 2p": 1, "the rest": 1}, "shares_of_the_lowest_empty_state_percent": {"C 2p": 94, "Pd 4d": 2, "Br 4p": 1, "the rest": 3}}, "structure": {"cell": {"a": 5.674, "b": 8.115, "c": 13.754, "alpha": 85.55, "beta": 86.29, "gamma": 80.16}, "sites": [["N", "2i", 0.0005, 0.1621, 0.4069], ["N", "2i", 0.0312, 0.9324, 0.3287], ["H", "2i", -0.0324, 0.4249, 0.2362], ["H", "2i", 0.0774, 0.6594, 0.4901], ["H", "2i", 0.0369, 0.1547, 0.1852], ["H", "2i", 0.1076, 0.3973, 0.407], ["H", "2i", 0.2276, 0.2448, 0.4986], ["H", "2i", 0.1997, 0.6126, 0.9541], ["H", "2i", 0.3302, 0.0315, 0.714], ["H", "2i", 0.3313, 0.9901, 0.3982], ["H", "2i", 0.2936, 0.8754, 0.9686], ["H", "2i", 0.3676, 0.7379, 0.6152], ["H", "2i", 0.3685, 0.0142, 0.1004], ["H", "2i", 0.3887, 0.401, 0.8589], ["Pd", "2i", 0.1763, 0.7135, 0.255], ["C", "2i", 0.0688, 0.2948, 0.4585], ["C", "2i", 0.1468, 0.023, 0.3793], ["C", "2i", 0.1412, 0.3878, 0.1985], ["C", "2i", 0.1996, 0.9828, 0.676], ["C", "2i", 0.1807, 0.2266, 0.167], ["C", "2i", 0.221, 0.8392, 0.6276], ["C", "2i", 0.2935, 0.5084, 0.1911], ["C", "2i", 0.3652, 0.6355, 0.915], ["C", "2i", 0.3773, 0.1432, 0.1137], ["C", "2i", 0.4238, 0.7933, 0.9255], ["C", "2i", 0.482, 0.5072, 0.86], ["Br", "2i", 0.0769, 0.1945, 0.8855], ["Br", "2i", 0.493, 0.6258, 0.3713]], "relaxed_in": "r²SCAN+rVV10", "starting_structure": "a measured one from the Crystallography Open Database"}, "ground_state": {"method": "r²SCAN+rVV10", "program": "our DFT code", "energy_above_hull_meV_per_atom": 273, "magnetic_order": "none"}, "notes_on_the_results": {"notes": ["What a shell has below the lowest energy that is counted, as in the 2s bands of N, O and F, is left out, so its count can be short. That limit may run through a band here, so the marks and centres of N 2p may depend on it.", "The remaining notes are on the crystal's structure and ground state.", "In our tests on crystals of molecules, so narrow a gap in r²SCAN+rVV10 was typically 25 to 40% narrower than HSE06's."]}, "run_times": {"this_property": ["Our DFT code, r²SCAN+rVV10 single point with density of states (56 atoms, 60 k-points, 280-point k-mesh for the density of states): 3.2 min on 16 vCPUs (Intel Xeon)."]}}